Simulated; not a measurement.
{"formula": "Sr2AlSnSe5", "space_group": "Cmc2_1", "property": "orbital make-up of the electronic states", "method": {"name": "r²SCAN+rVV10, with Löwdin's projections of the states", "program": "our DFT code", "known_error": "In our tests on 61 crystals, our DFT code and VASP agreed within 0.05 eV on a centre and 1 point on a share nine times in ten, but another choice of orbitals often changes a share by 10 to 60% of itself, and typically moves a centre by 0.1 eV, or by 0.3 for an early metal's d and 0.7 for a metal's p."}, "notes": ["Our DFT code projects the states on free atoms' orbitals, made orthogonal by Löwdin's method, and our own script averages over energy, so counts and shares are approximate.", "A shell's centre is the mean energy of the middle 80% of its filled states, over all its element's atoms, and its marks are the means around their 10% and 90% points. Its count includes its share of the bonds, so a formally empty shell has one too.", "Energies are from the Fermi level, and states are counted down to −17 eV. A shell may have gaps between its marks, so its centre is a mean and needn't be a level. Weight in a distant band can pull a mark far out, and the centre too.", "Densities of states are of both spins, and are converged to about 5%, except beside narrow peaks and in dips. Those at the Fermi level are averaged over about 0.1 eV, so beside a steep edge they take in its tail.", "The rest of the states lies in shells that aren't named, such as most elements' outer s, or in no orbital, as between the atoms. Most metals' empty p shells aren't projected on, so their neighbours' counts and shares take in part of that weight.", "The empty d shell of Sr is projected on for the shares, and not for the counts.", "The d shell of Sr is wide enough to take in part of the neighbours' states, so its weight at the Fermi level can be too high.", "These states are calculated without spin–orbit coupling, which would split Se 4p and Sn 5p."], "values": {"filled_shells": {"Al 3p": {"electrons_per_atom": 1.7, "centre_eV": null, "lower_mark_eV": null, "upper_mark_eV": -2.6}, "Sn 5s": {"electrons_per_atom": 1.6, "centre_eV": -6.36, "lower_mark_eV": -10.6, "upper_mark_eV": -0.3}, "Sn 5p": {"electrons_per_atom": 1.9, "centre_eV": null, "lower_mark_eV": null, "upper_mark_eV": -2.3}, "Se 4p": {"electrons_per_atom": 4.9, "centre_eV": -2.78, "lower_mark_eV": -5.0, "upper_mark_eV": -1.5}}, "states_at_the_fermi_level_per_eV_per_atom": 0.28, "mean_states_per_eV_per_atom_in_ranges_from_the_fermi_level": {"−1.5 to 0 eV": 0.2, "−0.3 to 0 eV": 0.24, "0 to 0.3 eV": 0.29, "0 to 1.5 eV": 0.074}, "shares_at_the_fermi_level_percent": {"Se 4p": 55, "Sn 5s": 28, "Sr 4d": 6, "Sn 5p": 4, "Al 3p": 2, "the rest": 5}, "states_at_the_fermi_level_per_eV_per_atom_of_its_element": {"Sr 4d": 0.076, "Al 3p": 0.038, "Sn 5s": 0.71, "Sn 5p": 0.1, "Se 4p": 0.27}}, "structure": {"cell": {"a": 4.03, "b": 18.343, "c": 12.936}, "sites": [["Sr", "4a", 0, 0.1116, 0], ["Sr", "4a", 0, 0.1265, 0.3546], ["Al", "4a", 0, 0.4447, 0.2552], ["Sn", "4a", 0, 0.209, 0.6475], ["Se", "4a", 0, 0.0344, 0.6527], ["Se", "4a", 0, 0.2844, 0.9989], ["Se", "4a", 0, 0.3183, 0.3084], ["Se", "4a", 0, 0.353, 0.6747], ["Se", "4a", 0, 0.4946, 0.9145]], "relaxed_in": "r²SCAN+rVV10", "starting_structure": "a calculated one from the Alexandria database"}, "ground_state": {"method": "r²SCAN+rVV10", "program": "our DFT code", "energy_above_hull_meV_per_atom": 40, "magnetic_order": "none"}, "notes_on_the_results": {"notes": ["Part of Al 3p lies far down, among the s bands, which pull its lower mark down to −13.4 eV, and can pull its centre too, which comes out at −6.69 eV, so neither is given as a value.", "Part of Sn 5p lies far down, among the s bands, which pull its lower mark down to −13.1 eV, and can pull its centre too, which comes out at −4.99 eV, so neither is given as a value.", "Within 1.5 eV of the Fermi level the density of states, per eV and atom and averaged over about 0.1 eV, is highest (0.96) at the lower end of that range. Within 1.5 eV of the Fermi level it is lowest (0.000) at +1.15 eV."]}, "run_times": {"this_property": ["Our DFT code, r²SCAN+rVV10 single point with density of states, 2 runs (18 atoms, 243 k-points, 1,445-point k-mesh for the density of states): 2.3 to 4.2 min each on 16 vCPUs.", "Of these, the runs added for the analysis of the shells (methods run: r²SCAN+rVV10) used 68 vCPU-minutes.", "Of these, the runs added for the analysis of the Fermi level (methods run: r²SCAN+rVV10) used 37 vCPU-minutes.", "A calculation may also rest on runs that weren't added for it."]}}